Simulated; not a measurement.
{"formula": "LaPdIn2", "space_group": "Cmcm", "property": "core-level binding energy in X-ray photoemission", "of": {"line": "In 3d5/2"}, "method": {"name": "HSE06 without the valence electrons' spin–orbit coupling, with a core electron lifted to the Fermi level on one atom in a supercell of 48 atoms, and the valence electrons relaxed (ΔSCF)", "program": "dft", "known_error": "In our tests without moments, this calculation in HSE06 put 15 measured lines of elements past Ti too low by 0.4 to 2.8 eV, so only differences between one element's crystals should be set against measurements."}, "notes": ["The energies are the calculation's own, with no measured line to set their scale. In the supercell, the DFT code's search for a lower state of the electrons was off. Satellites, vibrations and surfaces are left out."], "caution": "The crystal's structure or ground state is in some doubt; see the notes after the results.", "values": {"binding_energy_from_the_fermi_level_eV": 441.05, "counted_from": "the Fermi level"}, "structure": {"cell": {"a": 4.679, "b": 10.833, "c": 7.528}, "sites": [["La", "4c", 0, 0.0755, 0.25], ["Pd", "4c", 0, 0.7941, 0.25], ["In", "8f", 0, 0.3596, 0.0512]], "relaxed_in": "r²SCAN", "starting_structure": "a measured one from the Crystallography Open Database"}, "ground_state": {"method": "r²SCAN", "program": "dft", "energy_above_hull_meV_per_atom": 4, "magnetic_order": "none"}, "notes_on_the_results": {"notes": ["The same calculation in plain r²SCAN gives 443.45 eV. Part of that difference is the core's own, and alike in all of the element's crystals.", "The remaining notes are on the crystal's structure and ground state.", "Learned potentials relaxed some other structures of this formula and put them higher, and DFT didn't calculate them, so one may still be lower."]}, "run_times": {"this_property": ["HSE06 single point (8 atoms, 162 k-points): 23 s on 16 vCPUs (AMD EPYC).", "HSE06 ΔSCF core-level binding energy from a ground state and a spin-polarised core-hole run (48 atoms, 3×3×3 k-mesh): 3.2 h on 32 vCPUs (Intel Xeon).", "r²SCAN single point (8 atoms, 162 k-points): 21 s on 4 vCPUs (Intel Xeon).", "r²SCAN ΔSCF core-level binding energy from a ground state and a spin-polarised core-hole run (48 atoms, 3×3×3 k-mesh): 5.2 min on 16 vCPUs (AMD EPYC).", "Together these used 105 vCPU-hours."]}}